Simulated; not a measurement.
{"formula": "Ca4AuGe3", "space_group": "Pmm2", "property": "optical response and colour of a metal", "method": {"name": "r²SCAN", "program": "dft", "known_error": "In our tests on 21 metals, its reflectance near 633 nm missed the measured one by 4 percentage points in the median, but by 19 to 28 in copper, TiN and AuAl₂, and in an earlier test by 38 in VN."}, "notes": ["The spectrum is that of independent particles, without local fields or spin–orbit coupling. The free electrons' damping isn't calculated, but taken as 0.1 eV. The transitions between bands are smeared by 0.1 eV, and their lifetimes, which would smooth peaks and dips, are left out.", "A reflectance is a flat surface's at normal incidence, and the colour is that of its mirror reflection in daylight. They and ε are means over polarisations. The film is free-standing and has that mean ε, and the sunlight is AM1.5G. The sphere is far smaller than the wavelength, and a value for a range is a mean over photon energy.", "The lowest plasmon is taken as the first energy at which ε₁ rises through zero with an ε₂ under 2, or under 5 if that zero is sharp. The strongest peak of energy loss can lie far higher. Over 8 eV ε₁ often grazes zero, so the plasmon can be many eV wide, and another zero could have counted. Its energy hasn't been tested against measurement."], "values": {"unscreened_plasma_energy_of_free_electrons_eV": 2.41, "least_unscreened_plasma_energy_over_polarisations_eV": 1.15, "polarisation_of_plasmon_and_onset": "along a", "lowest_plasmon_eV": 12.22, "interband_onset_eV": null, "reflectance_percent": {"450 nm": 43, "550 nm": 44, "633 nm": 43, "650 nm": 42}, "permittivity_at_633_nm": {"ε1": 5.5, "ε2": 13}, "interband_ε2": {"0.5 eV": 16, "0.75 eV": 13, "1 eV": 14, "1.25 eV": 14, "1.5 eV": 13, "2 eV": 13, "3 eV": 9.9, "5 eV": 7.1}, "colour_CIELAB": {"L*": 72, "a*": -1, "b*": 0, "C*": 1}, "sunlight_absorbed_by_an_opaque_piece_percent": 56, "daylight_through_a_10_nm_film_percent": 32, "width_of_hyperbolic_range_eV": 0.22, "absorption_of_a_small_sphere_in_water_um2_per_um3": {"400 to 700 nm": 16, "700 to 1350 nm": 7.3}, "mean_interband_ε2_from_800_to_2500_nm": 14}, "structure": {"cell": {"a": 4.038, "b": 4.477, "c": 11.094}, "sites": [["Ca", "1a", 0, 0, 0], ["Ca", "1b", 0, 0.5, 0.4997], ["Ca", "1c", 0.5, 0, 0.7203], ["Ca", "1d", 0.5, 0.5, 0.2204], ["Au", "1a", 0, 0, 0.2812], ["Ge", "1b", 0, 0.5, 0.7867], ["Ge", "1c", 0.5, 0, 0.4408], ["Ge", "1d", 0.5, 0.5, 0.9297]], "relaxed_in": "r²SCAN", "starting_structure": "a calculated one from the Alexandria database"}, "ground_state": {"method": "r²SCAN", "program": "dft", "energy_above_hull_meV_per_atom": 50, "magnetic_order": "none"}, "notes_on_the_results": {"notes": ["The free electrons' plasma energy is 2.41 eV (3.3 along a, 2.3 along b and 1.1 along c). The plasmon is given for light polarised along a, where the crystal conducts best. That polarisation's ε₁ first rises through zero at 0.81 eV, but with an ε₂ of 11 that is too damped to count as a plasmon. The lowest zero that is sharp, or has little loss, is the plasmon at 12.22 eV.", "For light polarised along a, the ε₂ of the transitions between bands is already over 1 at 0.3 eV, the lowest energy that is looked at, so no onset is given. A clear window, in which it stays under 1 just above the plasmon, is looked for only where the plasmon lies under 5 eV.", "At 633 nm, by axis, ε is −2.7 + 19i along a, 8.5 + 7.2i along b and 11 + 12i along c. Depending on the polarisation, it reflects 56% along a, 32% along b and 40% along c, a contrast of 24 points.", "Between 0.5 and 5 eV, a small sphere of it in water absorbs with its most prominent peak at 1.36 eV, where its cross-section for each volume is 9.3 μm² per μm³ and ε is 0.87 + 5.3i for the polarisation that absorbs most. By 5 eV that cross-section has risen further, to 72. The sphere's plasmon needs ε₁ near −3.5 and a small ε₂.", "From 0.46 eV to 0.68 eV the crystal is hyperbolic: ε₁ is negative for one polarisation and positive for another, and in both larger in size than ε₂. The loss matters least at 0.56 eV, where ε is −32 + 19i along a, −15 + 23i along b and 17 + 10i along c. Its lower end is set by the positive ε₁, and just beyond it ε is 13 + 13i along c. Its upper end is set by the negative ε₁, and just beyond it ε is −12 + 13i along a."]}, "run_times": {"this_property": ["r²SCAN single point with independent-particle optics (8 atoms, 288 k-points, 144-point k-mesh for the optics, 128 bands, k·p interpolation between the k-points): 2.0 min on 4 vCPUs (AMD EPYC)."]}}